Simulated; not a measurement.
{"formula": "BaYAuSeS2", "space_group": "Cmcm", "property": "refractive index and optical absorption", "method": {"name": "r²SCAN+rVV10 by independent particles, moved to HSE06's gap, without excitons, local fields, phonons or spin–orbit coupling", "program": "dft", "known_error": "In our tests on 54 crystals with direct gaps over 1.2 eV, it missed the refractive index measured below the gap by 3% on average, while Abbe numbers were about a quarter too high, and absorption near the edge was often only half the measured."}, "notes": ["If p, d or f levels of Au form a band edge, spin–orbit coupling mixes them, which can brighten a weak or forbidden transition, though not one that parity forbids, and can shrink the spread between polarisations.", "The onsets share the error of HSE06's gap. In our tests on 150 semiconductors to which it gave 1 to 4 eV, HSE06 missed the measured gap by 0.3 eV on average, and was up to about 1 eV too narrow in ionic ones.", "Coordinates of k are in the reciprocal axes of the conventional cell.", "The remaining notes are on the crystal's structure and ground state.", "The gap in r²SCAN+rVV10 is typically 20 to 30% too narrow, by our tests."], "values": {"refractive_index_at_long_wavelengths": 2.58, "electronic_permittivity": 6.68, "refractive_index_at_589_nm": 2.79, "refractive_index_at_589_nm_by_polarisation": {"along a": 2.81, "along b": 2.73, "along c": 2.83}, "birefringence_at_long_wavelengths": 0.065, "birefringence_at_589_nm": 0.094, "abbe_number": null, "onset_of_direct_absorption_at_1_per_μm_eV": 2.47, "onset_above_band_gap_eV": 0.18, "onset_of_direct_absorption_at_10_per_μm_eV": 3.42, "direct_absorption_at_589_nm_per_μm": 0, "efficiency_of_an_ideal_solar_cell_0.5_μm_thick_by_direct_absorption_percent": 11.5}, "structure": {"cell": {"a": 4.108, "b": 13.908, "c": 10.513}, "sites": [["Ba", "4c", 0, 0.2426, 0.25], ["Y", "4a", 0, 0, 0], ["Au", "4c", 0, 0.5399, 0.25], ["Se", "4c", 0, 0.9173, 0.25], ["S", "8f", 0, 0.3676, 0.5504]], "relaxed_in": "r²SCAN+rVV10", "starting_structure": "a calculated one from the Open Quantum Materials Database"}, "ground_state": {"method": "r²SCAN+rVV10", "program": "dft", "energy_above_hull_meV_per_atom": 80, "magnetic_order": "none"}, "notes_on_the_results": {"notes": ["Every transition is moved up by 0.52 eV, which makes the least direct gap 2.37 eV, as in HSE06. The band gap in HSE06 is 2.30 eV, and without phonons nothing is absorbed between the two.", "The transition across r²SCAN+rVV10's least direct gap, at a point near k = (0, 0.83, 0), is weak: its Kane energy 2|p|²/m is 0.04 eV, as a mean over polarisations (0.12 along a, 0.00 along b and 0.00 along c). The first transition at that point whose mean Kane energy is 1 eV or more lies 1.14 eV higher.", "Some polarisation reaches 1 per μm at 2.42 eV, and at 2.93 eV all of them do, a spread of 0.51 eV. By axis, it is first reached at 2.42 eV along a, 2.93 eV along b and 2.46 eV along c.", "Up to 9 eV, the mean ε₂, smoothed by 0.1 eV, has a peak of 13 at 4.5 eV.", "The mean index rises by 0.2007 from 656 to 486 nm, for an Abbe number of 8.9, which doesn't count, since the crystal absorbs at or near those wavelengths.", "Sunlight (AM1.5G) offers 9.0 mA/cm² above the band gap of 2.30 eV, of which a film 500 nm thick on a mirror, with no reflection at its front, absorbs 6.3 by direct transitions. With only the radiative loss of a perfect absorber with that gap, a film's efficiency would be 11.5%."]}, "run_times": {"this_property": ["HSE06 single point with band energies (12 atoms, 48 k-points, bands at 2 k-points): 34 s on 16 vCPUs (AMD EPYC).", "r²SCAN+rVV10 single point with independent-particle optics (12 atoms, 81 k-points, 143 bands, k·p interpolation between the k-points): 76 s on 4 vCPUs (AMD EPYC).", "r²SCAN+rVV10 single point with independent-particle optics (12 atoms, 81 k-points, 1 k-point for the optics, 42 empty bands): 33 s on 4 vCPUs (AMD EPYC).", "Together these used 16 vCPU-minutes."]}}